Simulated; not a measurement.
{"formula": "BaLaBi", "space_group": "I4/mmm", "property": "magnetic moments under pressure", "method": {"name": "r²SCAN+rVV10, from cells of slightly less and more volume with the shape and atoms relaxed, at 0 K", "program": "dft", "known_error": "In our tests of r²SCAN on three strongly magnetic metals, the net moment's fall with pressure was within 12% of the measured one in two of them, but three times too small in YFe₂, and in 29 crystals whose d ln m/d ln V was 1 or more, another meta-GGA found no magnetic order in half, and typically differed by a factor of two in the rest."}, "notes": ["The values leave out spin–orbit coupling.", "The remaining notes are on the crystal's structure and ground state.", "r²SCAN+rVV10 can give a metal moments that are too large, or that the real one lacks, and can choose the wrong order."], "caution": "Some of these results are doubtful; see the notes after them.", "values": {"log_moment_slope_with_log_volume": null, "hydrostatic_bulk_modulus_GPa": 32.2}, "structure": {"cell": {"a": 4.976, "c": 19.104}, "sites": [["Ba", "4e", 0, 0, 0.1776], ["La", "4c", 0, 0.5, 0], ["Bi", "4e", 0, 0, 0.3718]], "relaxed_in": "r²SCAN+rVV10", "starting_structure": "a calculated one, made by putting other elements into a structure from the Materials Project or the Crystallography Open Database and relaxing it with the learned potential PET-OMat"}, "ground_state": {"method": "r²SCAN+rVV10", "program": "dft", "energy_above_hull_meV_per_atom": 24, "magnetic_order": "ferromagnetic", "kind_of_order_is_decided_in_this_method": false}, "notes_on_the_results": {"notes": ["With 2% less and more volume (steps of 0.02 in ln V), and the shape and atoms relaxed, in the same magnetic order, the pressure changes by +0.67 and −0.61 GPa, which is a bulk modulus of 32.2 GPa. Each 1% of volume changes a by 0.38% and c by 0.25%.", "The integral of the spin density's size, which is 0.30 μB per atom, changes by −0.69% when squeezed and by −0.44% when stretched. Those make no single slope, as where the spin state changes. The squeezed side alone gives a d ln m/d ln V of 0.34 and the stretched side −0.22, and neither counts as a result.", "The remaining notes are on the crystal's structure and ground state.", "The magnetic order is undecided, since the lowest states are too close to rank with confidence."]}, "run_times": {"this_property": ["r²SCAN+rVV10 relaxation in a fixed cell, 5 runs (6 atoms, 392 k-points, spin-polarised): from 14 s (1 step) to 32 s (3 steps) on 16 vCPUs (Intel Xeon), summing to 1.8 min."]}}